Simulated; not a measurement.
{"formula": "MnPS3", "space_group": "C2/m", "property": "a U for most anions' p and metals' d shells, and the gap", "method": {"name": "ACBN0, starting from the crystal as relaxed in r²SCAN+rVV10", "program": "Octopus 16.4; Quantum ESPRESSO 7.5", "run_in": "PBEsol+U by ACBN0", "as_run": ["Octopus calculated a U, less its J, for each shell below, from its own orbitals and occupations by ACBN0, self-consistently in PBEsol, starting from the ground state's magnetic order, without spin–orbit coupling and with no atom moved."], "by_quantity": ["band gap: PBEsol with ACBN0's U's"], "in_general": "ACBN0 gives most anions' p shells and most metals' filled or filling d shells a U, from their Hartree–Fock energy, self-consistently in PBEsol without spin–orbit coupling. Its orbitals aren't orthogonalised, which can change gaps by 1 eV. A magnet starts from its ground state's order, and its orbitals' states aren't searched. On 67 crystals, four magnetic, our tests missed measured gaps by 0.5 eV on average, and by up to 2.4. Octopus calculates the U's and the bands, and Quantum ESPRESSO checks the gap with the same U's. Our own scripts read the gaps from them."}, "notes": ["Octopus calculated a U, less its J, for each shell below, from its own orbitals and occupations by ACBN0, self-consistently in PBEsol, starting from the ground state's magnetic order, without spin–orbit coupling and with no atom moved.", "The band edges were sought on the k-mesh, and at the ground state's own edges and nearest valleys."], "structure": {"cell": {"a": 6.03, "b": 10.45, "c": 6.781, "beta": 107.02}, "sites": [["Mn", "4g", 0, 0.1673, 0], ["P", "4i", 0.4438, 0, 0.8305], ["S", "4i", 0.2558, 0, 0.248], ["S", "8j", 0.2449, 0.3373, 0.2497]], "relaxed_in": "r²SCAN+rVV10", "starting_structure": "a calculated one from the Materials Project"}, "values": {"band_gap_by_ACBN0_in_eV": 2.2, "mean_U_of_the_most_electronegative_anion's_p_shell_by_ACBN0_in_eV": 3.0}, "notes_on_the_results": {"notes": ["Hubbard U: Mn 3d 2.17, P 3p 1.11, S1 3p 2.97 and S2 3p 2.94 eV. No other shell gets one. A state counts towards a U by its share on that shell, so the U is smaller, often by half, where the shell's band mixes with another.", "Band gap: those U's give 2.20 eV (Quantum ESPRESSO, which checks it, gives 2.21 eV). In plain PBEsol, on the same structure, the gap is 1.17 eV.", "Moments in those shells, with the ground state's in atomic spheres after them: Mn 3d 4.42 (4.33) μB."]}, "run_times": {"this_calculation": ["Octopus, PBEsol ACBN0 self-consistent DFT+U ground state with a second run without U (10 atoms, 32 k-points, 36×36×40 real-space grid, spin-polarised): 35 min on 16 vCPUs (Intel Xeon)."]}}